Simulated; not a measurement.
{"formula": "Rb2Y2NpO6", "space_group": "C2/m", "property": "magnetic ground state among collinear orders", "method": {"name": "r²SCAN", "program": "dft", "known_error": "On compounds of Ce, Yb and the actinides in our tests, it told rightly whether a magnet has a net moment or is an antiferromagnet in 29 of 41, and gave moments to 30 of 43 that have no magnetic order."}, "notes": ["The moments are spins alone, and a site's is that within a sphere whose radius is about 0.4 of its atom's shortest bond.", "The values with spin–orbit coupling rest on a further run, with no atom moved and the spins started along c. All the others leave it out. A small change in an actinide's spin doesn't show that the coupling matters little.", "A partly filled 5f shell has several states in r²SCAN, and a calculation can end in one that is up to 0.1 eV per atom above the lowest, with another gap and another ranking of the magnetic orders.", "The moments on neptunium are the spins alone, without the orbital moment, which opposes the spin and is usually as large or larger. The real moments on neptunium, and their order, may be quite different, or they may vanish.", "r²SCAN puts the filled 5f levels of neptunium too high and the empty ones too low, so the real gap may be much wider than r²SCAN's, as it was by 1.5 to 2 eV in our tests of three dioxides.", "With spin–orbit coupling a gap in r²SCAN is usually too narrow, so it needn't be nearer the real one than the gap without."], "caution": "Some of these results are doubtful; see the notes after them.", "values": {"magnetic_order": "antiferromagnetic", "kind_of_order_is_decided_in_this_method": false, "net_moment_μB_per_formula_unit": 0.0, "site_moments_μB": {"Np": [2.59, -2.59]}, "with_spin_orbit": {"sizes_of_spin_moments_μB": {"Np": 2.45}}, "without_it_on_the_same_k_points": {"sizes_of_spin_moments_μB": {"Np": 2.59}}, "list_of_orders_from_another_structure_or_filling": [{"order": "the ground state's order (spins opposed in 2/3 of the Np–Np pairs at 6.03 Å and none at 6.92 Å)", "energy_meV_per_magnetic_atom": -210}, {"order": "spins opposed in 2/3 of the Np–Np pairs at 6.03 Å and all at 6.92 Å", "energy_meV_per_magnetic_atom": -210}, {"order": "spins opposed in none of the Np–Np pairs at 6.03 Å and all at 6.92 Å", "energy_meV_per_magnetic_atom": -0.1}, {"order": "parallel spins", "energy_meV_per_magnetic_atom": 0}]}, "structure": {"cell": {"a": 6.033, "b": 10.434, "c": 6.925, "beta": 107.14}, "sites": [["Rb", "4g", 0, 0.1688, 0], ["Y", "4h", 0, 0.3344, 0.5], ["Np", "2c", 0, 0, 0.5], ["O", "4i", 0.2674, 0, 0.3352], ["O", "8j", 0.2171, 0.1676, 0.6652]], "relaxed_in": "r²SCAN", "starting_structure": "a calculated one from the Alexandria database"}, "ground_state": {"method": "r²SCAN", "program": "dft", "energy_above_hull_meV_per_atom": 29}, "notes_on_the_results": {"notes": ["By their coarse meshes of k-points, the list's energies can be several meV off.", "The runs in the list of orders had another structure, spin state or filling of the orbitals than the ground state, so their energies don't measure the coupling of its spins.", "Spins are opposed in 2/3 of the Np–Np pairs at 6.03 Å and in none at 6.92 Å. The spins form alternating (110) layers, 5.0 Å apart. With its spins parallel, the net moment is 3.00 μB per formula unit, which counts the spin outside the spheres too.", "This is the lowest state found from seven collinear starts. The list's distances and energies, per Np, are from rougher runs with fewer k-points, on the structure relaxed from parallel spins. With the full k-points, and relaxed only where that promised a gain, this state lies 211 meV per Np below parallel spins. Relaxing this order promised next to no gain, so its structure is the one to which the parallel start relaxed. The list leaves out further states, from +0.1 up.", "Its orders lie further apart than couplings of spins could put them, mostly by their fillings of the 5f orbitals, so the order is in doubt."]}}